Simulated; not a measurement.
{"formula": "BaNiS2", "space_group": "Cmcm", "property": "elastic stiffness", "method": {"name": "r²SCAN, from the stresses under strains of about 1% with the atoms relaxed, at 0 K", "program": "dft", "known_error": "In our tests of r²SCAN on semiconductors and insulators without moments, the bulk modulus was typically 6% from the measured one (167 crystals), and the shear modulus 4%, mostly too high (57). The strained cells have tetrahedra with Blöchl's correction."}, "notes": ["The constants are the independent ones, in Voigt's notation, with x along a and y in the plane of a and b.", "The first three moduli are a polycrystal's, as Hill's means of Reuss's and Voigt's bounds, and they give the sound speeds and the Debye temperature. The hydrostatic bulk modulus is a single crystal's, in the limit of zero pressure. The minimum conductivity is Cahill's estimate of what vibrations alone would carry in the same solid fully disordered, at high temperature, and isn't the crystal's.", "An elastically stable crystal can still have unstable vibrations."], "caution": "The crystal's structure or ground state is in some doubt; see the notes after the results.", "values": {"bulk_modulus_GPa": 49.1, "shear_modulus_GPa": 25.0, "young_modulus_GPa": 64.1, "poisson_ratio": 0.28, "elastically_stable": true, "elastic_constants_GPa": {"C11": 91.6, "C12": 31.9, "C13": 26.4, "C22": 96.5, "C23": 30.8, "C33": 77.9, "C44": 16.2, "C55": 22.1, "C66": 31.6}, "density_g_per_cm3": 4.5, "hydrostatic_bulk_modulus_GPa": 48.8, "bulk_modulus_bounds_GPa": [48.8, 49.4], "shear_modulus_bounds_GPa": [24.2, 25.8], "universal_anisotropy_index": 0.34, "bulk_over_shear_modulus": 1.96, "young_moduli_along_x_y_z_GPa": [77.2, 78.7, 64.8], "linear_compressibilities_along_x_y_z_per_TPa": [6.57, 5.5, 8.44], "longitudinal_sound_speed_km_per_s": 4.28, "transverse_sound_speed_km_per_s": 2.35, "mean_sound_speed_km_per_s": 2.62, "debye_temperature_K": 271, "minimum_lattice_thermal_conductivity_W_per_m_K": 0.6}, "measured": ["Measured on BaNiS2 (tetragonal layered, edge-sharing NiS5 pyramids, P4/nmm): Debye temperature 311 K (single crystal, calorimetric, relaxation calorimetry).", "Measured on BaNiS2 (tetragonal, P4/nmm): density 4.94 g/cm³ (single crystal, directly measured density).", "Measured on BaNiS2 (tetragonal, P4/nmm): density 4.93 g/cm³ (single crystal, from cell volume, X-ray)."], "structure": {"cell": {"a": 6.734, "b": 10.799, "c": 5.276}, "sites": [["Ba", "4c", 0, 0.3482, 0.25], ["Ni", "4a", 0, 0, 0], ["S", "8g", 0.2236, 0.0897, 0.25]], "relaxed_in": "r²SCAN", "starting_structure": "a calculated one from the Alexandria database"}, "ground_state": {"method": "r²SCAN", "program": "dft", "energy_above_hull_meV_per_atom": 23, "magnetic_order": "none"}, "notes_on_the_results": {"notes": ["The remaining notes are on the crystal's structure and ground state.", "In r²SCAN, a gap as narrow as this crystal's is often half the real one, or less."]}, "run_times": {"this_property": ["r²SCAN relaxation in a fixed cell for the elastic constants, 6 runs (8 atoms, 1,573 k-points): from 24 s (3 steps) to 32 s (4 steps) on 16 vCPUs (AMD EPYC), summing to 2.9 min."]}}